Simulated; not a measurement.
{"formula": "AgSnTeO6", "space_group": "C2/c", "property": "band gap and magnetic moments under pressure", "method": {"name": "r²SCAN, from cells of slightly less and more volume with the shape and atoms relaxed, at 0 K", "program": "dft", "known_error": "In our tests of r²SCAN on nine mostly stiff crystals without moments, the gap's dE/d ln V was on average 1.0 eV from the measured one and its dE/dP 7 meV per GPa, though a soft crystal's error per GPa can be many times that, and those tests say nothing of a magnet's slopes."}, "notes": ["The slopes leave out spin–orbit coupling, which can change them.", "The remaining notes are on the crystal's structure and ground state.", "r²SCAN can choose the wrong magnetic order, or give one to a crystal that really has none."], "caution": "Some of these results are doubtful; see the notes after them.", "values": {"gap_slope_with_pressure_meV_per_GPa": -11.4, "gap_slope_with_log_volume_eV": 0.94, "least_direct_gap_slope_with_log_volume_eV": 0.61, "log_moment_slope_with_log_volume": -0.03, "hydrostatic_bulk_modulus_GPa": 82.4}, "structure": {"cell": {"a": 5.2, "b": 9.409, "c": 9.543, "beta": 91.58}, "sites": [["Ag", "4a", 0, 0, 0], ["Sn", "4e", 0, 0.3049, 0.25], ["Te", "4e", 0, 0.6352, 0.25], ["O", "8f", 0.1466, 0.4796, 0.36], ["O", "8f", 0.1772, 0.2248, 0.8605], ["O", "8f", 0.1978, 0.149, 0.3668]], "relaxed_in": "r²SCAN", "starting_structure": "a calculated one from the Alexandria database"}, "ground_state": {"method": "r²SCAN", "program": "dft", "energy_above_hull_meV_per_atom": 40, "band_gap_eV": 0.61, "band_gap_with_spin_orbit_eV": 0.6, "magnetic_order": "antiferromagnetic"}, "notes_on_the_results": {"notes": ["With 2% less and more volume (steps of 0.02 in ln V), and the shape and atoms relaxed, in the same magnetic order, the pressure changes by +1.78 and −1.51 GPa, which is a bulk modulus of 82.4 GPa. Each 1% of volume changes a by 0.06%, b by 0.23% and c by 0.72%, and the angles too.", "The r²SCAN gap changes by −21 meV when squeezed and by +17 meV when stretched, so dE/d ln V is 0.94 eV and dE/dP is −11.4 meV per GPa.", "The least direct gap changes by −15 meV when squeezed and by +10 meV when stretched, so its dE/d ln V is 0.61 eV and its dE/dP is −7.4 meV per GPa.", "The integral of the spin density's size, which is 0.11 μB per atom, changes by +0.02% when squeezed and by −0.10% when stretched, so d ln m/d ln V is −0.03.", "A slope of under 1 eV in the volume is within the method's error, so even its sign is unsure.", "The remaining notes are on the crystal's structure and ground state.", "The crystal's relaxation began in space group P-31c with 18 atoms in the primitive cell, and didn't keep that symmetry.", "Against the structure on which the magnetic orders were first compared, the lowest one's relaxation strains the crystal by up to 2.6% and shifts atoms by up to 0.35 Å.", "Without a U, the gap in r²SCAN of a compound with moments on an open d shell can be several times too narrow."]}, "run_times": {"this_property": ["r²SCAN relaxation in a fixed cell, 7 runs (36 atoms, 80 k-points, spin-polarised): from 2.4 min (3 steps) to 5.6 min (6 steps) on 16 vCPUs (AMD EPYC), summing to 30 min.", "r²SCAN single point, 3 runs (18 atoms, 160 k-points, spin-polarised): 22 to 27 s each on 16 vCPUs (AMD EPYC), summing to 72 s.", "r²SCAN single point with band energies, 3 runs (18 atoms, 160 k-points, spin-polarised): from 26 s to 27 s (both of those: bands at 98 k-points) on 16 vCPUs (AMD EPYC), summing to 79 s.", "Together these used 8.8 vCPU-hours."]}}